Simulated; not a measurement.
{"formula": "CdGaSbS", "space_group": "R3m", "property": "point defect", "of": {"defect": "Li on Cd's site"}, "method": {"name": "HSE06 supercell at one k-point, with the atoms held where r²SCAN+rVV10 left them after a search in PBEsol, and corrected for its size", "program": "VASP 6.6.1, with our DFT code for the band gap and the permittivities, and pydefect 0.10.1 for the correction", "known_error": "Only two deep acceptors' levels were checked, which were 0.06 and 0.13 eV deeper than measured."}, "notes": ["Charges from +1 to −1 were calculated, in a supercell of 48 atoms whose images lie 11.2 Å apart. There, at one mean-value k-point, away from Γ, VASP relaxed ten defect structures with PBEsol, and then, with r²SCAN+rVV10, the best at each charge that the defect held. A relaxation stops, often at its first step in the second functional, once it is predicted to gain under 4 meV more in the first or 8 meV in the second, and that gain is counted. One that runs out of steps may have up to 50 meV left. The size correction (after Kumagai and Oba) uses a static permittivity of 11.7 to 12.4 by axis.", "Only the nearest neighbours are listed, so longer bonds may be left out.", "A shallow level's depth isn't the hybrid's own, since the model takes its mass and permittivity from the study in r²SCAN.", "The remaining notes are on the crystal's structure and ground state.", "Without spin–orbit coupling, a narrow gap in r²SCAN+rVV10 of a compound of Sb, Te, Hg or Tl can be too wide as well as too narrow.", "With spin–orbit coupling a gap in r²SCAN+rVV10 is usually too narrow, so it needn't be nearer the real one than the gap without."], "caution": "Some of these results are doubtful; see the notes after them.", "values": {"host_band_gap_eV": 0.91, "stable_charges": [0, -1], "transition_levels": [{"charges": "0/-1", "above_valence_band_eV": 0.03, "below_conduction_band_eV": 0.88, "kind": "shallow acceptor"}]}, "structure": {"cell": {"a": 4.239, "c": 20.65}, "sites": [["Cd", "3a", 0, 0, 0], ["Ga", "3a", 0, 0, 0.489], ["Sb", "3a", 0, 0, 0.8655], ["S", "3a", 0, 0, 0.3762]], "relaxed_in": "r²SCAN+rVV10", "starting_structure": "a calculated one, made by putting other elements into a structure from the Materials Project or the Crystallography Open Database and relaxing it with the learned potential PET-OMat"}, "ground_state": {"method": "r²SCAN+rVV10", "program": "our DFT code", "energy_above_hull_meV_per_atom": 14, "magnetic_order": "none"}, "repeats": [{"of": "the study of a defect in HSE06", "report": ["Our DFT code repeated one HSE06 run for each charge that counts, on the structure that was picked from VASP's runs, with its own PAW files. Counting from the valence-band top, it has (0/−1) shallow, about 0.029 eV from the valence-band top by a hydrogen-like model (shallow, about 0.029 eV from the valence-band top by a hydrogen-like model). VASP's values are in brackets. Any hydrogen-like estimate comes from our DFT code's own mass. The gap, the step from the supercell's k-point to the true valence-band top and the permittivity weren't repeated. Our DFT code's orbitals weren't examined, so VASP's runs decide which states count. A shallow level is a hydrogen-like estimate, and the search for a deeper state wasn't repeated.", "VASP finds no donor level, and the states that our DFT code repeated give none.", "The repeat doesn't remove any doubt that the notes give."], "run_times": {"this_calculation": ["Our DFT code, HSE06 single point, 2 runs (48 atoms, 1 k-point): 90 s (charged cell) and 1.9 min on 16 vCPUs (Intel Xeon).", "pydefect, finite-size charge corrections: 2 s on 4 vCPUs (Intel Xeon).", "Our DFT code, r²SCAN+rVV10 single point with band energies (4 atoms, 196 k-points, bands at 26 k-points): 11 s on 4 vCPUs (Intel Xeon).", "Together these used 56 vCPU-minutes."]}}], "notes_on_the_results": {"notes": ["VASP then ran HSE06 on two of the defect's structures and on the perfect cell, with the atoms held. Those are the states that were stable in r²SCAN or might become so, and the hybrid hasn't tested any other charge. The valence-band top is the perfect cell's highest level, moved by r²SCAN's step from its k-point to the true top, and the gap of 0.9 eV is HSE06's by our DFT code. These values leave out spin–orbit coupling, which narrows the ground state's gap by 0.20 eV.", "As the Fermi level rises through the gap, the defect's charge goes from 0 to −1. (0/−1) is shallow: no deeper state of its hole was found, and a hydrogen-like model with a calculated band mass of 0.32 free-electron masses binds it by roughly 0.029 eV. No positive state was found to be stable in the gap.", "Counting from the valence-band top, the study from r²SCAN+rVV10's energies, in the same gap, has (0/−1) shallow, about 0.029 eV from the valence-band top by a hydrogen-like model.", "At a charge of −1, it has 3 S at 2.50 Å and 1 Sb at 2.84 Å, where Cd had 3 S at 2.60 Å and 1 Sb at 2.78 Å, and lies 0.3 Å off the site.", "In HSE06 some of the charge is in a band at a charge of 0, so that state is left out.", "These further numbers aren't settled. A state at a charge of 0 isn't counted, since some of the charge is in a band. If it is counted, then by HSE06's own states, at 0 and −1, (0/−1) lies 0.09 eV inside the valence band. The energy of so spread a hole depends on the cell. At its one k-point, the perfect crystal's highest filled level lies 0.41 eV below the valence-band top, and the hole gains up to 0.10 eV by exchange with itself."]}, "run_times": {"this_property": ["Our DFT code, r²SCAN single point, 2 runs (4 atoms): 6 s (108 k-points) and 8 s (392 k-points) on 4 vCPUs (AMD EPYC).", "Our DFT code, r²SCAN single point with band energies, 4 runs (4 atoms): from 5 s (196 k-points, bands at 4 k-points) to 13 s (242 k-points, bands at 150 k-points) on 4 vCPUs (AMD EPYC), summing to 32 s.", "Our DFT code, HSE06 single point with band energies (4 atoms, 196 k-points, bands at 1 k-point): 36 s on 16 vCPUs (AMD EPYC).", "Our DFT code, r²SCAN DFPT Γ-point phonons, permittivity and Born charges with their ground state (4 atoms, 392 k-points, further k-points of its own for the field's response): 1.7 min on 4 vCPUs (AMD EPYC).", "pydefect, finite-size charge corrections, 10 runs: 1 to 3 s each on 4 vCPUs (AMD EPYC), summing to 19 s.", "Its runs, timed or not, include those on the perfect crystal, and the semilocal search for the defect's structures."]}}